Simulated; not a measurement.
{"formula": "KSr2SbBr8", "space_group": "P2/m", "property": "refractive index and optical absorption", "method": {"name": "r²SCAN+rVV10 by independent particles, moved to HSE06's gap, without excitons, local fields, phonons or spin–orbit coupling", "program": "dft", "known_error": "In our tests on 54 crystals with direct gaps over 1.2 eV, it missed the refractive index measured below the gap by 3% on average, while Abbe numbers were about a quarter too high, and absorption near the edge was often only half the measured."}, "notes": ["If p, d or f levels of Sb form a band edge, spin–orbit coupling mixes them, which can shrink the spread between polarisations.", "The onsets share the error of HSE06's gap. In our tests on 31 oxides and halides of Zn, Cd, Ga, In, Ge, Sn or Sb, HSE06's gap was nearly always narrower than the measured one, by 0.55 eV on average.", "Coordinates of k are in the reciprocal axes of the conventional cell.", "The remaining notes are on the crystal's structure and ground state.", "The gap of a halide in r²SCAN+rVV10 is typically 25 to 35% too narrow, by our tests.", "With spin–orbit coupling a gap in r²SCAN+rVV10 is usually too narrow, so it needn't be nearer the real one than the gap without."], "caution": "Some of these results are doubtful; see the notes after them.", "values": {"refractive_index_at_long_wavelengths": 1.93, "electronic_permittivity": 3.72, "refractive_index_at_589_nm": 2.02, "refractive_index_at_589_nm_by_polarisation": {"at 36° from c": 2.02, "along b": 2.02, "at 36° from a": 2.03}, "birefringence_at_long_wavelengths": 0.016, "birefringence_at_589_nm": 0.011, "abbe_number": 13, "onset_of_direct_absorption_at_1_per_μm_eV": 3.27, "onset_above_band_gap_eV": 0.0, "onset_of_direct_absorption_at_10_per_μm_eV": 3.61, "direct_absorption_at_589_nm_per_μm": 0, "efficiency_of_an_ideal_solar_cell_0.5_μm_thick_by_direct_absorption_percent": 2.4}, "structure": {"cell": {"a": 6.751, "b": 9.226, "c": 6.986, "beta": 90.24}, "sites": [["K", "1a", 0, 0, 0], ["Sr", "2l", 0.5, 0.249, 0.5], ["Sb", "1b", 0, 0.5, 0], ["Br", "2m", 0.2538, 0, 0.3701], ["Br", "2n", 0.2356, 0.5, 0.3419], ["Br", "4o", 0.2458, 0.2814, 0.8584]], "relaxed_in": "r²SCAN+rVV10", "starting_structure": "a calculated one from the Alexandria database"}, "ground_state": {"method": "r²SCAN+rVV10", "program": "dft", "energy_above_hull_meV_per_atom": 76, "magnetic_order": "none"}, "notes_on_the_results": {"notes": ["Every transition is moved up by 0.48 eV, which makes the least direct gap 3.27 eV, as in HSE06. That is also its band gap.", "The transition across r²SCAN+rVV10's least direct gap, at the zone-boundary point k = (0.5, 0.5, 0), is allowed: its Kane energy 2|p|²/m is 1.38 eV, as a mean over polarisations.", "Some polarisation reaches 1 per μm at 3.27 eV, and at 3.95 eV all of them do, a spread of 0.69 eV. The first polarisation lies at 15° from c and the last along b, 90° apart.", "Up to 10 eV, the mean ε₂, smoothed by 0.1 eV, has peaks of 5.7 at 4.3 eV, 3.6 at 5.4 eV, 4.8 at 5.9 eV and 3.9 at 8.9 eV.", "Spin–orbit coupling, which is left out, narrows the least direct gap by 0.12 eV, and may move the onsets by as much."]}, "run_times": {"this_property": ["HSE06 single point with band energies (12 atoms, 24 k-points, bands at 6 k-points): 11 s on 16 vCPUs (AMD EPYC).", "r²SCAN+rVV10 single point with independent-particle optics (12 atoms, 36 k-points, 18-point k-mesh for the optics, 134 bands, k·p interpolation between the k-points): 39 s on 4 vCPUs (AMD EPYC).", "r²SCAN+rVV10 single point with independent-particle optics (12 atoms, 36 k-points, 1 k-point for the optics, 40 empty bands): 21 s on 4 vCPUs (AMD EPYC).", "Together these used 6.9 vCPU-minutes."]}}